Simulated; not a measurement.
{"formula": "CaTeF6", "space_group": "Fm-3m", "property": "orbital make-up of the electronic states", "method": {"name": "r²SCAN, with Löwdin's projections of the states", "program": "our DFT code", "known_error": "In our tests on 61 crystals, our DFT code and VASP agreed within 0.05 eV on a centre and 1 point on a share nine times in ten, but another choice of orbitals often changes a share by 10 to 60% of itself, and typically moves a centre by 0.1 eV, or by 0.3 for an early metal's d and 0.7 for a metal's p."}, "notes": ["Our DFT code projects the states on free atoms' orbitals, made orthogonal by Löwdin's method, and our own script averages over energy, so counts and shares are approximate.", "A shell's centre is the mean energy of the middle 80% of its filled states, over all its element's atoms, and its marks are the means around their 10% and 90% points. Its count includes its share of the bonds, so a formally empty shell has one too.", "What a shell has below the lowest energy that is counted, as in the 2s bands of N, O and F, is left out, so its count can be short.", "Energies are from the valence-band top, and states are counted down to −12 eV, or −17 for Te 5s. A shell may have gaps between its marks, so its centre is a mean and needn't be a level. Weight in a distant band can pull a mark far out, and the centre too.", "The shares of the highest filled and the lowest empty state are means over any states that are degenerate with them. Those within 0.3 eV can differ, since a flatter band nearby can outweigh that state.", "The rest of the states lies in shells that aren't named, such as most elements' outer s, or in no orbital, as between the atoms. Most metals' empty p shells aren't projected on, so their neighbours' counts and shares take in part of that weight.", "The empty d shell of Ca is projected on for the shares, and not for the counts.", "The d shell of Ca is wide enough to take in part of the neighbours' states, so its weight in the filled states can be too high.", "These states are calculated without spin–orbit coupling, which would split Te 5p.", "The remaining notes are on the crystal's structure and ground state.", "The gap of a halide in r²SCAN is typically 25 to 35% too narrow, by our tests.", "With spin–orbit coupling a gap in r²SCAN is usually too narrow, so it needn't be nearer the real one than the gap without."], "values": {"filled_shells": {"Te 5s": {"electrons_per_atom": 1.8, "centre_eV": -7.59, "lower_mark_eV": -11.0, "upper_mark_eV": -0.2}, "Te 5p": {"electrons_per_atom": 1.3, "centre_eV": -6.04, "lower_mark_eV": -6.2, "upper_mark_eV": -5.6}, "F 2p": {"electrons_per_atom": 5.7, "centre_eV": -3.65, "lower_mark_eV": -5.8, "upper_mark_eV": -2.6}}, "shares_within_0.3_eV_of_the_valence_band_top_percent": {"F 2p": 63, "Te 5s": 30, "Ca 3d": 3, "the rest": 4}, "shares_within_0.3_eV_of_the_conduction_band_bottom_percent": {"Te 5p": 63, "F 2p": 17, "Ca 3d": 2, "the rest": 17}, "shares_of_the_highest_filled_state_percent": {"F 2p": 66, "Te 5s": 32, "the rest": 2}, "shares_of_the_lowest_empty_state_percent": {"Te 5p": 63, "F 2p": 16, "Ca 3d": 1, "the rest": 21}}, "structure": {"cell": {"a": 8.66}, "sites": [["Ca", "4a", 0, 0, 0], ["Te", "4b", 0.5, 0.5, 0.5], ["F", "24e", 0.2602, 0, 0]], "relaxed_in": "r²SCAN", "starting_structure": "a calculated one, made by putting other elements into a structure from the Materials Project or the Crystallography Open Database and relaxing it with the learned potential PET-OMat"}, "ground_state": {"method": "r²SCAN", "program": "our DFT code", "energy_above_hull_meV_per_atom": 105, "magnetic_order": "none"}, "run_times": {"this_property": ["Our DFT code, r²SCAN single point with density of states, 2 runs (8 atoms, 5×5×5 k-mesh, 11×11×11 k-mesh for the density of states): 9 to 10 s each on 4 vCPUs (AMD EPYC).", "Of these, the runs added for the analysis of the shells (methods run: r²SCAN) used 36 vCPU-seconds.", "Of these, the runs added for the analysis of the band edges (methods run: r²SCAN) used 40 vCPU-seconds.", "A calculation may also rest on runs that weren't added for it."]}}